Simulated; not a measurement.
{"formula": "C6H10O2S", "space_group": "Pnma", "property": "relaxed structure and formation energy", "method": {"name": "r²SCAN+rVV10", "program": "dft", "known_error": "On molecular and organic crystals with hydrogen in our tests, none with a Hubbard U, it put 14 formation energies 0.1 eV per atom below their measured enthalpies, and made volumes 5% too small, on average. Its competing phases and elements may have used any of our builds. Put on one zero, their energies agreed within 0.13 meV per atom in nine of ten, but about one magnetic run in fifty ended in another state."}, "notes": ["The hull is built from a list of measured and predicted phases of these elements, in the same method. Most of those were relaxed by a learned potential and then loosely by DFT, which in a few left the potential's cell as it was.", "The formation energy leaves out zero-point energy, which matters with so much hydrogen.", "The cohesive energy is relative to free atoms, and not to free molecules.", "An organic compound can lie far above the hull and still keep, since its bonds change only over high barriers.", "The groups are judged by their atoms' distances, and leave out bonds to metals.", "A label such as C1 counts that element's sites, in the structure's order.", "The formation energy is relative to graphite, H₂ molecules, O₂ molecules and orthorhombic S₈.", "Our list of phases has no other structure of this formula, so none was compared.", "In a crystal of molecules, the gap in r²SCAN+rVV10 was typically 35 to 45% narrower than by G₀W₀ in our tests."], "values": {"formation_energy_eV_per_atom": -0.227, "energy_above_hull_meV_per_atom": 211, "cohesive_energy_eV_per_atom": 4.35, "band_gap_eV": 4.82, "gap_is_direct": false, "least_direct_gap_eV": 4.83, "density_g_per_cm3": 1.45, "volume_Å3_per_atom": 8.8, "magnetic_order": "none", "covalent_groups_of_non_metals_per_formula_unit": {"C6H10O2S": 1}, "dimensions_of_bonding": 0, "is_polar": false, "nearest_neighbours_Å": {"C–H": 1.08, "C–C": 1.34, "O–S": 1.45}, "neighbours": {"C1 and C5": "2 H at 1.09 to 1.10 Å (105 to 106° apart) and 2 C at 1.48 to 1.53 Å (C–C–C 112 to 113°)", "C2": "3 H at 1.09 Å and 1 C at 1.52 Å", "C3": "2 H at 1.09 Å (111° apart), 1 C at 1.51 Å and 1 S at 1.81 Å (C–C–S 85°)", "C4": "2 C at 1.34 and 1.48 Å (137° apart) and 1 S at 1.78 Å", "C6": "1 H at 1.08 Å and 2 C at 1.34 and 1.51 Å (C–C–C 105°)", "H1, H2, H3, H4, H5 and H6": "1 C at 1.08 to 1.10 Å", "O": "1 S at 1.45 Å", "S": "2 O at 1.45 Å (116° apart) and 2 C at 1.78 and 1.81 Å"}, "lowest_mixture_of_other_formulas": [{"formula": "CH4", "space_group": "I-43m", "share_of_atoms": 0.395, "formation_energy_eV_per_atom": -0.258, "structure_is_from": "the Materials Project"}, {"formula": "H2O", "space_group": "R-3", "share_of_atoms": 0.316, "formation_energy_eV_per_atom": -1.067, "structure_is_from": "the Materials Project"}, {"formula": "C", "share_of_atoms": 0.237}, {"formula": "S", "share_of_atoms": 0.053}], "energy_above_that_mixture_meV_per_atom": 211}, "measured": ["Measured at 291 K: a = 12.463 Å, b = 7.746 Å and c = 7.621 Å (Gainsford and Woolhouse, Acta Crystallographica C, 1994; COD 2009621). The relaxed volume is 9.1% smaller. In the measured cell, the relaxed fractional coordinates put every atom but H within 0.27 Å of its measured place, and every H within 0.48 Å. A measured place of H is often rough, above all where it was found with X-rays, which hardly see H and put it too near the atom that it is bonded to.", "Measured: volume 9.68 Å³/atom (291 K, diffraction)."], "structure": {"cell": {"a": 12.214, "b": 7.423, "c": 7.373}, "sites": [["C", "4c", 0.0641, 0.25, 0.0954], ["C", "4c", 0.0984, 0.25, 0.2935], ["C", "4c", 0.3576, 0.25, 0.9142], ["C", "4c", 0.4035, 0.25, 0.6157], ["C", "4c", 0.4396, 0.25, 0.4246], ["C", "4c", 0.4511, 0.25, 0.7798], ["H", "4c", 0.0376, 0.25, 0.6877], ["H", "4c", 0.1873, 0.25, 0.3072], ["H", "8d", 0.0668, 0.1311, 0.3637], ["H", "8d", 0.0982, 0.1319, 0.0267], ["H", "8d", 0.0957, 0.6325, 0.8555], ["H", "8d", 0.1528, 0.6286, 0.496], ["O", "8d", 0.2102, 0.0839, 0.6897], ["S", "4c", 0.2709, 0.25, 0.7148]], "relaxed_in": "r²SCAN+rVV10", "before_relaxation": {"source": "a measured one from the Crystallography Open Database", "space_group": "Pnma", "cell": {"a": 12.463, "b": 7.746, "c": 7.621}, "sites": [["C", "4c", 0.0435, 0.25, 0.0885], ["C", "4c", 0.0792, 0.25, 0.2792], ["C", "4c", 0.338, 0.25, 0.8999], ["C", "4c", 0.3856, 0.25, 0.615], ["C", "4c", 0.4216, 0.25, 0.4294], ["C", "4c", 0.4304, 0.25, 0.7727], ["H", "4c", 0.001, 0.25, 0.7], ["H", "4c", 0.157, 0.25, 0.27], ["H", "8d", 0.0534, 0.155, 0.342], ["H", "8d", 0.0715, 0.154, 0.029], ["H", "8d", 0.1049, 0.655, 0.87], ["H", "8d", 0.1716, 0.649, 0.467], ["O", "8d", 0.1965, 0.0924, 0.6803], ["S", "4c", 0.2552, 0.25, 0.7062]]}}, "notes_on_the_results": {"notes": ["DFT reaches this structure both by itself and after a learned potential has taken the relaxation's first steps. No distortion of lower symmetry was looked for, except any that an order of spins or orbitals brings, so the crystal may be unstable against one.", "Its volume ends 9% smaller than in the measured structure from which it began. The calculation leaves out thermal and zero-point expansion.", "The strongest bonds, judged by their lengths, form separate C₆H₁₀O₂S groups, and the shortest contact between those is H–O at 2.24 Å. Between atoms other than H it is C–O at 3.31 Å.", "The relaxed crystal is itself among the listed phases, and the Materials Project or the COD lists a sample in its space group.", "No moments survive from a start with parallel spins.", "The band gap is indirect, from a point near k = (0, 0, 0.33) to Γ. At their nearest, the two edges' k-points lie 0.28 Å⁻¹ apart. The least direct gap lies at Γ. Here k is in the reciprocal axes of the conventional cell."]}, "run_times": {"relaxation_and_ground_state": ["The learned potential PET-MAD, first guess at the structure, which DFT may not use (76 atoms): 22 s on 4 vCPUs (Intel Xeon).", "r²SCAN+rVV10 single point, 2 runs (76 atoms, 18 k-points, spin-polarised): 8 to 16 s each on 16 vCPUs (AMD EPYC).", "r²SCAN+rVV10 relaxation, 4 runs (76 atoms): from 13 s (75 k-points, 2 steps) to 52 s (18 k-points, 14 steps) on 16 vCPUs, summing to 2.2 min.", "r²SCAN+rVV10 single point with band energies, 2 runs (76 atoms, 18 k-points): 11 s (bands at 12 k-points) and 41 s (bands at 54 k-points) on 16 vCPUs.", "Together these used 58 vCPU-minutes."]}}